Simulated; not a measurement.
{"formula": "Mg4RhZn", "space_group": "I4/mcm", "property": "Bader charges", "method": {"name": "r²SCAN, with Bader's analysis of the density", "program": "our DFT code", "known_error": "In our tests on over 100 crystals, our DFT code's and VASP's mean charges of an element differed by 0.01 e in the median, and by about 0.3 e at most, in perchlorates, where our DFT code's match a calculation with all the electrons."}, "notes": ["A Bader charge is not an oxidation state: in a salt it's usually smaller, and in an alloy it also counts how the atoms share the space.", "Our own script averages the atoms' charges, and gives any maximum of the density on a bond between two like atoms of a non-metal or metalloid to those atoms.", "Electrons between the atoms, as in an electride, count as an atom's unless the density has a maximum there."], "values": {"mean_charges_e": {"Mg": 1.33, "Rh": -3.59, "Zn": -1.72}, "mean_basin_volumes_Å3": {"Mg": 9.3, "Rh": 43.6, "Zn": 33.5}}, "structure": {"cell": {"a": 6.42, "c": 11.094}, "sites": [["Mg", "16l", 0.1751, 0.6751, 0.1369], ["Rh", "4a", 0, 0, 0.25], ["Zn", "4c", 0, 0, 0]], "relaxed_in": "r²SCAN", "starting_structure": "a calculated one from the Alexandria database"}, "ground_state": {"method": "r²SCAN", "program": "our DFT code", "energy_above_hull_meV_per_atom": 62, "magnetic_order": "none"}, "run_times": {"this_property": ["Our DFT code, r²SCAN single point with Bader charges (12 atoms, 432 k-points): 42 s on 4 vCPUs (AMD EPYC)."]}}